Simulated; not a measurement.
{"formula": "FeOF", "space_group": "Pmmn", "property": "band gap", "method": {"name": "HSE06, without phonons or spin–orbit coupling", "program": "dft", "known_error": "In our tests on 44 magnetic insulators of 3d metals, HSE06 missed the measured gap, mostly an edge of absorption, by 0.7 eV on average, and was usually too wide."}, "notes": ["Whether the gap is direct is judged in the zone of the magnetic cell, which is twice as large as the crystal's primitive cell and folds its bands.", "Excitations within a partly filled d shell can absorb light far below this gap.", "The remaining notes are on the crystal's structure and ground state.", "r²SCAN+U+rVV10 can choose the wrong magnetic order, or give one to a crystal that really has none."], "caution": "The crystal's structure or ground state is in some doubt; see the notes after the results.", "structure": {"origin_choice": 2, "cell": {"a": 3.094, "b": 3.799, "c": 5.606}, "sites": [["Fe", "2a", 0.25, 0.25, 0.1686], ["O", "2b", 0.25, 0.75, 0.0823], ["F", "2b", 0.25, 0.75, 0.614]], "relaxed_in": "r²SCAN+U+rVV10 (U = 2.5 eV on Fe)", "starting_structure": "a calculated one from the Materials Project"}, "values": {"band_gap_eV": 3.46, "gap_type": "indirect", "least_direct_gap_eV": 3.51, "sizes_of_the_largest_moments_within_atomic_spheres_μB": {"Fe": 4.02, "O": 0.18, "F": 0.15}}, "measured": ["Measured on FeOF (P42/mnm): ordered moment 4.8 μB (for Fe, 4.2 K).", "Measured on FeOF (tetragonal, P42/mnm): ordered moment 4.8 μB (for Fe, neutron diffraction)."], "ground_state": {"method": "r²SCAN+U+rVV10", "program": "dft", "energy_above_hull_meV_per_atom": 63, "band_gap_eV": 2.45, "magnetic_order": "antiferromagnetic"}, "notes_on_the_results": {"notes": ["The remaining notes are on the crystal's structure and ground state.", "The crystal's relaxation moved far from the starting structure.", "Another structure of this formula, one from the Materials Project in space group P4_2/m, lies 61 meV per atom below the crystal.", "In its magnetic order, a distortion strains the crystal by up to 0.2%, which is averaged out in the structure that is given."]}, "run_times": {"this_property": ["HSE06 single point with band energies (12 atoms, 63 k-points, bands at 11 k-points, spin-polarised): 18 s on 16 vCPUs (Intel Xeon)."]}}